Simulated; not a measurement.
{"formula": "VO(SO4)·5H2O", "space_group": "Pmn2_1", "property": "relaxed structure and formation energy", "method": {"name": "r²SCAN+U+rVV10 (U = 1 eV on V)", "program": "dft", "known_error": "On molecular and organic crystals with hydrogen in our tests, none with a Hubbard U, it put 14 formation energies 0.1 eV per atom below their measured enthalpies, and made volumes 5% too small, on average. Its competing phases and elements may have used any of our builds. Put on one zero, their energies agreed within 0.13 meV per atom in nine of ten, but about one magnetic run in fifty ended in another state."}, "notes": ["A learned potential took the relaxation's first steps, and DFT finished it. No distortion of lower symmetry was looked for, except any that an order of spins or orbitals brings, so the crystal may be unstable against one.", "The hull is built from a list of measured and predicted phases of these elements, in the same method. Most of those were relaxed by a learned potential and then loosely by DFT, which in a few left the potential's cell as it was.", "The energies of the metals with a U, and of O₂, F₂ and Cl₂, each have a shift that is fitted to measured formation enthalpies.", "The formation energy leaves out zero-point energy, which matters with so much hydrogen.", "A label such as H1 counts that element's sites, in the structure's order.", "The formation energy is relative to V's fitted energy, H₂ molecules, orthorhombic S₈ and O₂'s fitted energy.", "The relaxed crystal is itself among the listed phases, one from the Materials Project.", "In our tests on six oxides and oxyhalides of Ti or V with one d electron, the gap in r²SCAN with a U was 0.1 to 0.7 eV too narrow in three, but about 0.8 too wide in the three whose measured gaps are only 0.1 to 0.2 eV.", "r²SCAN+U+rVV10 can choose the wrong magnetic order, or give one to a crystal that really has none.", "A U can give moments to a compound with one d electron that really has none, as it does the metal SrVO₃, and VO₂, whose ions really pair."], "caution": "Some of these results are doubtful; see the notes after them.", "structure": {"cell": {"a": 7.227, "b": 9.188, "c": 5.984}, "sites": [["V", "2a", 0, 0.2135, -0.0122], ["H", "4b", 0.1084, 0.3193, 0.4061], ["H", "4b", 0.1562, 0.989, 0.1863], ["H", "4b", 0.1783, 0.4658, 0.989], ["H", "4b", 0.19, 0.8821, 0.6889], ["H", "4b", 0.2378, 0.6396, 0.3048], ["S", "2a", 0, 0.741, 0.0248], ["O", "2a", 0, 0.1628, 0.7338], ["O", "2a", 0, 0.3332, 0.3114], ["O", "2a", 0, 0.8193, 0.8099], ["O", "2a", 0, 0.8418, 0.2163], ["O", "4b", 0.1676, 0.6466, 0.0387], ["O", "4b", 0.1935, 0.0824, 0.1209], ["O", "4b", 0.2058, 0.3631, 0.9552]], "relaxed_in": "r²SCAN+U+rVV10 (U = 1 eV on V)", "before_relaxation": {"source": "a calculated one from the Materials Project", "space_group": "Pmn2_1", "cell": {"a": 7.316, "b": 9.383, "c": 6.213}, "sites": [["V", "2a", 0, 0.2164, 0], ["H", "4b", 0.1092, 0.3247, 0.4035], ["H", "4b", 0.1613, 0.9936, 0.1897], ["H", "4b", 0.1828, 0.4661, 0.9808], ["H", "4b", 0.1871, 0.8756, 0.6991], ["H", "4b", 0.2356, 0.6436, 0.3052], ["S", "2a", 0, 0.7376, 0.0197], ["O", "2a", 0, 0.1587, 0.7529], ["O", "2a", 0, 0.3356, 0.3115], ["O", "2a", 0, 0.8085, 0.8056], ["O", "2a", 0, 0.8419, 0.1982], ["O", "4b", 0.1672, 0.6444, 0.0386], ["O", "4b", 0.195, 0.0889, 0.1353], ["O", "4b", 0.2063, 0.3637, 0.9503]]}}, "values": {"formation_energy_eV_per_atom": -1.363, "energy_above_hull_meV_per_atom": 1, "band_gap_eV": 3.15, "gap_is_direct": false, "least_direct_gap_eV": 3.17, "density_g_per_cm3": 2.12, "volume_Å3_per_atom": 9.03, "magnetic_order": "ferromagnetic", "kind_of_order_is_decided_in_this_method": false, "net_moment_μB_per_formula_unit": 1.0, "dimensions_of_bonding": 0, "is_polar": true, "nearest_neighbours_Å": {"H–O": 0.98, "S–O": 1.47, "V–O": 1.59}, "neighbours": {"V": "6 O (1 at 1.59 and 5 at 2.01 to 2.23 Å) [VO₆ octahedron, uneven bonds, angles 76 to 102°]", "H1 and H2": "1 O at 0.98 Å, facing 1 O at 1.77 to 1.83 Å (O–H···O 152 to 160°)", "H3, H4 and H5": "1 O at 0.99 Å, facing 1 O at 1.66 to 1.69 Å (O–H···O 171 to 178°)", "S": "4 O (2 at 1.47 and 2 at 1.49 Å)", "O1": "1 V at 1.59 Å", "O2, O6 and O7": "2 H at 0.98 to 0.99 Å (107 to 111° apart) and 1 V at 2.01 to 2.23 Å", "O3, O4 and O5": "1 S at 1.47 to 1.49 Å"}, "lowest_mixture_of_other_formulas": [{"formula": "VO(SO4)·6H2O", "space_group": "P-1", "share_of_atoms": 0.758, "formation_energy_eV_per_atom": -1.331, "structure_is_from": "the Materials Project"}, {"formula": "VO(SO4)·3H2O", "space_group": "P2_1/c", "share_of_atoms": 0.242, "formation_energy_eV_per_atom": -1.463, "structure_is_from": "the Materials Project"}], "energy_above_that_mixture_meV_per_atom": 1}, "measured": ["Measured on VOSO4(H2O)5 (minasragrite, P21/c): density 2.036 g/cm³ (X-ray cell).", "Measured: volume 9.50 Å³/atom (diffraction)."], "notes_on_the_results": {"notes": ["The lowest orders that were compared lie within 1 meV per magnetic atom of each other, so in this method the crystal would order only below about 10 K, if at all, unless other pairs of spins couple more strongly.", "The strongest bonds, judged by their lengths, form separate VO₆H₁₀ and SO₄ groups, and the shortest contact between those is H–O at 1.66 Å. Between atoms other than H it is O–O at 2.65 Å.", "Another structure of this formula, one from the Materials Project in space group P2_1/c, lies 4 meV per atom below the crystal, which counts as a tie, and its volume is about 2% smaller.", "The magnetic order is undecided, since the lowest states are too close to rank with confidence.", "Occupations of the d shells' natural orbitals, out of 1 for each spin, with U = 1 eV on V: V, majority 0.99, 0.38, 0.30 × 2, 0.21 and minority 0.33, 0.23 × 2, 0.20, 0.04.", "The electrons with a U may settle in several states, and this is the lowest that a search found in this cell.", "The band gap is indirect, from the zone-boundary point k = (0.5, 0.5, 0.5) to a point near k = (0.28, 0.5, 0). Both edges of the gap belong to the majority spin. The least direct gap within one spin lies at the zone-boundary point k = (0.5, 0.5, 0.5). Here k is in the reciprocal axes of the conventional cell."]}, "run_times": {"relaxation_and_ground_state": ["The learned potential PET-OMat, first guess at the structure, which DFT may not use (44 atoms): 20 s on 4 vCPUs (AMD EPYC).", "r²SCAN+U+rVV10 single point, 13 runs (spin-polarised): from 11 s (44 atoms, 24 k-points) to 26 s (88 atoms, 12 k-points, light settings) on 16 vCPUs (AMD EPYC), summing to 3.3 min.", "r²SCAN+U+rVV10 single point (44 atoms, 24 k-points, light settings): 16 s on 4 vCPUs (AMD EPYC).", "r²SCAN+U+rVV10 search for the lowest filling of the orbitals, 2 runs (44 atoms, 8 k-points, spin-polarised, light settings): 27 to 69 s each on 4 vCPUs (AMD EPYC).", "r²SCAN+U+rVV10 relaxation, 3 runs (44 atoms, spin-polarised): from 30 s (96 k-points, 2 steps) to 47 s (24 k-points, 10 steps) on 16 vCPUs (AMD EPYC), summing to 1.8 min.", "r²SCAN+U+rVV10 single point with band energies, 2 runs (44 atoms, 96 k-points, spin-polarised): 22 s (bands at 24 k-points) and 46 s (bands at 54 k-points) on 16 vCPUs (AMD EPYC).", "Together these used 1.8 vCPU-hours."]}}